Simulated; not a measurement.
{"formula": "Ca2AcUO6", "space_group": "R3", "property": "orbital make-up of the electronic states", "method": {"name": "r²SCAN+U (U = 1 eV on uranium), with Löwdin's projections of the states", "program": "dft", "known_error": "We haven't tested it with a U on an f shell, and without a U another choice of orbitals often changes a share by 10 to 60% of itself, and typically moves a centre by 0.1 eV, or by 0.3 for an early metal's d and 0.7 for a metal's p."}, "notes": ["The DFT code projects the states on free atoms' orbitals, made orthogonal by Löwdin's method, and our own script averages over energy, so counts and shares are approximate.", "A shell's centre is the mean energy of the middle 80% of its filled states, over all its element's atoms, and its marks are the means around their 10% and 90% points. Its count includes its share of the bonds, so a formally empty shell has one too.", "What a shell has below the lowest energy that is counted, as in the 2s bands of N, O and F, is left out, so its count can be short.", "Energies are from the valence-band top, and states are counted down to −12 eV. A shell may have gaps between its marks, so its centre is a mean and needn't be a level. Weight in a distant band can pull a mark far out, and the centre too.", "The U lowers the filled states of the shell that it acts on and raises the empty ones, so these figures depend on its size.", "In reality the 5f states of U are much changed by spin–orbit coupling and by correlation, which are left out, so their figures are only a rough guide.", "The shares of the highest filled and the lowest empty state are means over any states that are degenerate with them. Those within 0.3 eV can differ, since a flatter band nearby can outweigh that state.", "The rest of the states lies in shells that aren't named, such as most elements' outer s, or in no orbital, as between the atoms. Most metals' empty p shells aren't projected on, so their neighbours' counts and shares take in part of that weight.", "The empty d shell of Ca is projected on for the shares, and not for the counts.", "The d shells of Ca, Ac and U are wide enough to take in part of the neighbours' states, so their weight in the filled states can be too high.", "The f shell of Ac is empty in the free atom, so its count is mixed in from other states, and its weight in the filled states depends much on the projection.", "The remaining notes are on the crystal's structure and ground state.", "The ground state's moments on uranium are the spins alone, without the orbital moments that spin–orbit coupling brings. The real moments on uranium, and their order, may be quite different, or they may vanish.", "In our tests on UO₂, CeO₂ and CeF₃, the gap in r²SCAN+U was about 1 to 3 eV too narrow (against the measured gaps in Chen and Kaltsoyannis, J. Phys. Chem. C 126, 11426, 2022; Lukens et al., Chemical Science, 2023; and Itoh et al., Journal of Luminescence, 2009).", "With spin–orbit coupling a gap in r²SCAN+U is usually too narrow, so it needn't be nearer the real one than the gap without.", "r²SCAN+U can choose the wrong magnetic order, or give one to a crystal that really has none."], "caution": "The crystal's structure or ground state is in some doubt; see the notes after the results.", "values": {"filled_shells": {"Ac 6d": {"electrons_per_atom": 1.1, "centre_eV": -3.23, "lower_mark_eV": -4.2, "upper_mark_eV": -2.0}, "Ac 5f": {"electrons_per_atom": 0.4, "centre_eV": -2.59, "lower_mark_eV": -3.9, "upper_mark_eV": -1.6}, "U 6d": {"electrons_per_atom": 1.6, "centre_eV": -3.75, "lower_mark_eV": -4.2, "upper_mark_eV": -2.8}, "U 5f": {"electrons_per_atom": 2.5, "centre_eV": -1.5, "lower_mark_eV": -3.2, "upper_mark_eV": 0.0}, "O 2p": {"electrons_per_atom": 4.9, "centre_eV": -2.69, "lower_mark_eV": -4.0, "upper_mark_eV": -1.6}}, "shares_within_0.3_eV_of_the_valence_band_top_percent": {"U 5f": 96, "O 2p": 2, "U 6d": 1}, "shares_within_0.3_eV_of_the_conduction_band_bottom_percent": {"U 5f": 83, "O 2p": 8, "Ac 6d": 3, "Ca 3d": 2, "Ac 5f": 1, "U 6d": 1, "the rest": 3}, "shares_of_the_highest_filled_state_percent": {"U 5f": 95, "O 2p": 3, "U 6d": 1}, "shares_of_the_lowest_empty_state_percent": {"U 5f": 72, "O 2p": 9, "Ca 3d": 6, "Ac 6d": 4, "Ac 5f": 1, "the rest": 7}, "other_spins_edge_below_the_valence_band_top_eV": 1.29, "other_spins_edge_above_the_conduction_band_bottom_eV": 0.21, "top_and_bottom_have_opposite_spins": false}, "structure": {"cell": {"a": 5.98, "c": 15.482}, "sites": [["Ca", "3a", 0, 0, 0], ["Ca", "3a", 0, 0, 0.4908], ["Ac", "3a", 0, 0, 0.2191], ["U", "3a", 0, 0, 0.7041], ["O", "9b", 0.016, 0.7359, 0.6116], ["O", "9b", 0.0335, 0.3403, 0.7685]], "relaxed_in": "r²SCAN+U (U = 1 eV on uranium)", "starting_structure": "a calculated one from the Alexandria database"}, "ground_state": {"method": "r²SCAN+U", "program": "dft", "energy_above_hull_meV_per_atom": 43, "magnetic_order": "ferromagnetic", "kind_of_order_is_decided_in_this_method": false}, "notes_on_the_results": {"notes": ["The remaining notes are on the crystal's structure and ground state.", "The magnetic order is undecided, since the lowest states are too close to rank with confidence.", "The electrons with a U may settle in several states, and this is the lowest that a search found in this cell."]}, "run_times": {"this_property": ["r²SCAN+U single point with density of states, 2 runs (10 atoms, 5×5×5 k-mesh, 11×11×11 k-mesh for the density of states, spin-polarised): 92 to 96 s each on 16 vCPUs (Intel Xeon).", "Of these, the runs added for the analysis of the shells (methods run: r²SCAN+U) used 25 vCPU-minutes.", "Of these, the runs added for the analysis of the band edges (methods run: r²SCAN+U) used 26 vCPU-minutes.", "A calculation may also rest on runs that weren't added for it."]}}